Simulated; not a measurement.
{"formula": "LaBiSnO6", "space_group": "P-31c", "property": "band gap under pressure", "method": {"name": "r²SCAN, from cells of slightly less and more volume with the shape and atoms relaxed, at 0 K", "program": "dft", "known_error": "In our tests of r²SCAN on nine mostly stiff crystals without moments, the gap's dE/d ln V was on average 1.0 eV from the measured one and its dE/dP 7 meV per GPa, though a soft crystal's error per GPa can be many times that."}, "notes": ["The slopes leave out spin–orbit coupling, which can change them.", "The remaining notes are on the crystal's structure and ground state.", "The gap in r²SCAN is typically 20 to 30% too narrow, by our tests."], "caution": "Some of these results are doubtful; see the notes after them.", "structure": {"cell": {"a": 5.469, "c": 10.428}, "sites": [["La", "2b", 0, 0, 0], ["Bi", "2c", "1/3", "2/3", 0.25], ["Sn", "2d", "2/3", "1/3", 0.25], ["O", "12i", 0.0045, 0.3656, 0.64]], "relaxed_in": "r²SCAN", "starting_structure": "a calculated one from the Alexandria database"}, "values": {"gap_slope_with_pressure_meV_per_GPa": 34.6, "gap_slope_with_log_volume_eV": -4.25, "least_direct_gap_slope_with_log_volume_eV": null, "hydrostatic_bulk_modulus_GPa": 123}, "ground_state": {"method": "r²SCAN", "program": "dft", "energy_above_hull_meV_per_atom": 36, "band_gap_eV": 2.61, "band_gap_with_spin_orbit_eV": 2.63, "magnetic_order": "none"}, "notes_on_the_results": {"notes": ["With 2% less and more volume (steps of 0.02 in ln V), and the shape and atoms relaxed, the pressure changes by +2.55 and −2.36 GPa, which is a bulk modulus of 123 GPa. Each 1% of volume changes a by 0.20% and c by 0.60%.", "The r²SCAN gap changes by +85 meV when squeezed and by −85 meV when stretched, so dE/d ln V is −4.25 eV and dE/dP is 34.6 meV per GPa.", "The least direct gap changes by +82 meV when squeezed and by −101 meV when stretched. Those make no single slope. The squeezed side alone gives a dE/d ln V of −4.09 eV and the stretched side −5.05, and neither counts as a result."]}, "run_times": {"this_property": ["r²SCAN relaxation in a fixed cell, 5 runs (18 atoms, 196 k-points): from 7 s (2 steps) to 19 s (4 steps) on 16 vCPUs (AMD EPYC), summing to 66 s.", "r²SCAN single point with band energies, 3 runs (18 atoms, 48 k-points, bands at 32 k-points): 15 to 16 s each on 4 vCPUs (AMD EPYC), summing to 47 s.", "Together these used 21 vCPU-minutes."]}}